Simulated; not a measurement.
{"material": "monolayer SnSe₂ on ZrSiS", "family": "contacts to monolayer semiconductors", "design": {"channel": "SnSe2", "contact": "ZrSiS", "face": null}, "system": "monolayer SnSe₂ on ZrSiS", "channel": "SnSe₂", "contact": "ZrSiS", "contact_structure": "ZrSiS type", "contact_face": "(001)", "method": "One unstrained sheet on a slab of the contact, relaxed in r²SCAN+rVV10 by our DFT code, with 0.1 eV of Gaussian smearing, from a structure that the learned potential PET-MAD had chosen and relaxed. The free sheet's HSE06 band edges, with spin–orbit shifts from r²SCAN in VASP, are placed by the electrostatic potential at the sheet's innermost atoms. The values are the cells' weighted mean.", "check_against_measurements": {"summary": "Against published spectra of 18 monolayers on clean conductors (such as those of Bruix et al.), hole barriers were 0.20 eV off (root mean square, and 0.64 at worst), and the change from one channel to another 0.13 eV off, while three monolayer transistors' electron barriers (Xing et al. and Liu et al.) were 0.16 to 0.63 eV under the calculated ones. The change from one contact to another is much less sure: in those spectra it was 0.23 eV off, no better than predicting no change (0.20), and in devices, mostly of thicker flakes that were calculated as one sheet, it was 0.34 eV off against 0.42, a gain that rests on one laboratory's series, with only 5 of 14 large calculated changes measured at half their size or more. One more measured contact gave no result, as its relaxation didn't settle. A later comparison, with one spectrum each of MoSSe, WSSe, PtTe₂, phosphorene, arsenene and PbI₂ (such as that of Sakano et al.), was worse: their hole barriers were 0.38 eV off (0.73 for phosphorene), and a change of channel 0.41 eV, against 0.73 for predicting none. Beyond those, only the dichalcogenides of Mo and W, PtSe₂, InSe and GaSe were compared. The other properties, the metallic compounds and most of the other contacts weren't.", "properties": {"electron barrier": {"bar": "missed, with an error of 0.23 eV in a change of contact in spectra, against 0.20 for predicting no change, though it met the bar in devices and, over all the spectra, for a change of channel", "least_change_taken_as_resolved": "0.45 eV"}, "hole barrier": {"bar": "missed, with an error of 0.23 eV in a change of contact in spectra, against 0.20 for predicting no change, though it met the bar in devices and, over all the spectra, for a change of channel", "least_change_taken_as_resolved": "0.45 eV"}}, "failed": {"a barrier's change between two contacts, against spectra": "an error in a change of 0.23 eV, against a bar of 0.40 and 0.20 for predicting no change, though it beat that against devices"}}, "limits": "This is an ideal, clean and static contact to an undoped sheet, unlike a metal that is evaporated straight onto one. The free sheet's edges are moved rigidly, which leaves out the contact's screening of the gap and the mixing of their states. Barriers read from transistors can be far lower. Only pure Fe, Co and Ni have spin, and no charge density wave is looked for, though a contact's free top layer can relax into one. The sheet can shift one thin slab's work function by up to about 0.3 eV.", "definitions": "The electron barrier is the sheet's conduction edge less the Fermi level, and the hole barrier the Fermi level less its valence edge. The spacing is between the two facing planes of atoms. The work of separation parts the two without letting either relax.", "free_sheet": {"structure": "1T", "lattice_A": [3.816, 3.816], "ionisation_energy_eV": 6.482, "electron_affinity_eV": 5.047}, "values": {"electron_barrier_eV": 0.213, "hole_barrier_eV": 1.222, "work_function_of_slab_underside_eV": 4.818, "vacuum_level_change_on_adding_sheet_eV": 0.444, "rigid_work_of_separation_J_per_m2": 0.262, "spacing_between_outer_planes_A": 3.327}, "cells": [{"contact_thickness": "2 layers", "contact_strains": [0.0365, -0.0321], "area_A2": 151.35, "weight": 1, "values": {"electron_barrier_eV": 0.213, "hole_barrier_eV": 1.222, "work_function_of_slab_underside_eV": 4.818, "vacuum_level_change_on_adding_sheet_eV": 0.444, "rigid_work_of_separation_J_per_m2": 0.262, "spacing_between_outer_planes_A": 3.327}, "largest_force_eV_per_A": 0.003, "structure_from_learned_potential": {"cell_A": [[-11.449, 0.0, 0.0], [3.816, -13.22, 0.0], [0.0, 0.0, 34.938]], "symbols": ["Sn", "Se", "Se", "Sn", "Se", "Se", "Sn", "Se", "Se", "Sn", "Se", "Se", "Sn", "Se", "Se", "Sn", "Se", "Se", "Sn", "Se", "Se", "Sn", "Se", "Se", "Sn", "Se", "Se", "Sn", "Se", "Se", "Sn", "Se", "Se", "Sn", "Se", "Se", "S", "S", "S", "S", "S", "S", "S", "S", "S", "S", "S", "S", "Zr", "Zr", "Zr", "Zr", "Zr", "Zr", "Zr", "Zr", "Zr", "Zr", "Zr", "Zr", "Si", "Si", "Si", "Si", "Si", "Si", "Si", "Si", "Si", "Si", "Si", "Si", "Si", "Si", "Si", "Si", "Si", "Si", "Si", "Si", "Si", "Si", "Si", "Si", "Zr", "Zr", "Zr", "Zr", "Zr", "Zr", "Zr", "Zr", "Zr", "Zr", "Zr", "Zr", "S", "S", "S", "S", "S", "S", "S", "S", "S", "S", "S", "S", "S", "S", "S", "S", "S", "S", "S", "S", "S", "S", "S", "S", "Zr", "Zr", "Zr", "Zr", "Zr", "Zr", "Zr", "Zr", "Zr", "Zr", "Zr", "Zr", "Si", "Si", "Si", "Si", "Si", "Si", "Si", "Si", "Si", "Si", "Si", "Si", "Si", "Si", "Si", "Si", "Si", "Si", "Si", "Si", "Si", "Si", "Si", "Si", "Zr", "Zr", "Zr", "Zr", "Zr", "Zr", "Zr", "Zr", "Zr", "Zr", "Zr", "Zr", "S", "S", "S", "S", "S", "S", "S", "S", "S", "S", "S", "S"], "positions_A": [[-10.943, -18.428, 26.262], [-10.946, -16.261, 27.897], [-9.01, -17.306, 24.728], [-12.843, -15.12, 26.335], [-12.872, -12.924, 27.924], [-10.92, -14.012, 24.796], [-14.773, -11.82, 26.322], [-14.804, -9.593, 27.851], [-12.872, -10.729, 24.756], [-7.121, -18.444, 26.279], [-7.094, -16.264, 27.891], [-5.208, -17.324, 24.675], [-9.02, -15.134, 26.376], [-9.017, -12.929, 27.938], [-7.121, -14.048, 24.761], [-10.952, -11.827, 26.383], [-10.953, -9.596, 27.886], [-9.076, -10.777, 24.742], [-12.871, -8.521, 26.293], [-12.865, -6.318, 27.847], [-10.973, -7.44, 24.691], [-3.309, -18.434, 26.212], [-3.309, -16.261, 27.855], [-1.377, -17.278, 24.681], [-5.202, -15.13, 26.312], [-5.219, -12.926, 27.894], [-3.293, -14.005, 24.739], [-7.135, -11.834, 26.324], [-7.139, -9.599, 27.839], [-5.254, -10.746, 24.702], [-9.052, -8.535, 26.257], [-9.024, -6.325, 27.814], [-7.159, -7.435, 24.633], [-5.242, -8.52, 26.224], [-5.248, -6.315, 27.799], [-3.328, -7.398, 24.672], [-7.002, -2.211, 21.361], [-3.502, -1.11, 21.335], [-0.006, 0.007, 21.351], [-6.045, -5.515, 21.368], [-2.555, -4.415, 21.356], [0.938, -3.299, 21.363], [-5.077, -8.82, 21.371], [-1.58, -7.719, 21.365], [1.908, -6.604, 21.365], [-4.125, -12.125, 21.368], [-0.619, -11.025, 21.345], [2.872, -9.907, 21.352], [-4.775, -3.31, 20.414], [-1.276, -2.205, 20.4], [-9.224, -1.102, 20.408], [-3.814, -6.616, 20.419], [-0.319, -5.509, 20.409], [-8.272, -4.406, 20.42], [-2.852, -9.921, 20.407], [0.643, -8.813, 20.41], [-7.309, -7.711, 20.424], [-5.723, -0.006, 20.402], [1.595, -12.118, 20.401], [-6.353, -11.017, 20.414], [-5.251, -1.658, 18.227], [-1.751, -0.553, 18.224], [-5.884, -12.671, 18.23], [-4.297, -4.962, 18.232], [-0.798, -3.859, 18.228], [-8.749, -2.757, 18.232], [-3.34, -8.265, 18.232], [0.158, -7.163, 18.23], [-7.793, -6.062, 18.235], [-2.386, -11.571, 18.227], [1.114, -10.467, 18.227], [-6.836, -9.365, 18.233], [-6.522, -3.857, 18.253], [-3.024, -2.756, 18.249], [0.476, -1.653, 18.25], [-5.565, -7.161, 18.255], [-2.068, -6.061, 18.253], [1.43, -4.957, 18.253], [-4.609, -10.466, 18.253], [-1.111, -9.364, 18.251], [2.388, -8.261, 18.253], [-7.475, -0.552, 18.25], [-0.159, -12.669, 18.247], [3.342, -11.566, 18.25], [-6.996, -2.203, 16.066], [-3.498, -1.102, 16.066], [0.0, 0.0, 16.066], [-6.042, -5.508, 16.066], [-2.544, -4.407, 16.066], [0.954, -3.305, 16.066], [-5.088, -8.813, 16.066], [-1.59, -7.712, 16.066], [1.908, -6.61, 16.066], [-4.134, -12.118, 16.066], [-0.636, -11.016, 16.066], [2.862, -9.915, 16.066], [-4.77, -3.305, 15.18], [-1.272, -2.203, 15.18], [-9.222, -1.102, 15.18], [-3.816, -6.61, 15.18], [-0.318, -5.508, 15.18], [-8.268, -4.407, 15.18], [-2.862, -9.915, 15.18], [0.636, -8.813, 15.18], [-7.314, -7.712, 15.18], [-5.724, 0.0, 15.18], [1.59, -12.118, 15.18], [-6.36, -11.016, 15.18], [-6.996, -2.203, 13.192], [-3.498, -1.102, 13.192], [0.0, 0.0, 13.192], [-6.042, -5.508, 13.192], [-2.544, -4.407, 13.192], [0.954, -3.305, 13.192], [-5.088, -8.813, 13.192], [-1.59, -7.712, 13.192], [1.908, -6.61, 13.192], [-4.134, -12.118, 13.192], [-0.636, -11.016, 13.192], [2.862, -9.915, 13.192], [-4.77, -3.305, 12.305], [-1.272, -2.203, 12.305], [-9.222, -1.102, 12.305], [-3.816, -6.61, 12.305], [-0.318, -5.508, 12.305], [-8.268, -4.407, 12.305], [-2.862, -9.915, 12.305], [0.636, -8.813, 12.305], [-7.314, -7.712, 12.305], [-5.724, 0.0, 12.305], [1.59, -12.118, 12.305], [-6.36, -11.016, 12.305], [-5.247, -1.652, 10.129], [-1.749, -0.551, 10.129], [-5.883, -12.669, 10.129], [-4.293, -4.957, 10.129], [-0.795, -3.856, 10.129], [-8.745, -2.754, 10.129], [-3.339, -8.262, 10.129], [0.159, -7.161, 10.129], [-7.791, -6.059, 10.129], [-2.385, -11.567, 10.129], [1.113, -10.466, 10.129], [-6.837, -9.364, 10.129], [-6.519, -3.856, 10.129], [-3.021, -2.754, 10.129], [0.477, -1.652, 10.129], [-5.565, -7.161, 10.129], [-2.067, -6.059, 10.129], [1.431, -4.957, 10.129], [-4.611, -10.466, 10.129], [-1.113, -9.364, 10.129], [2.385, -8.262, 10.129], [-7.473, -0.551, 10.129], [-0.159, -12.669, 10.129], [3.339, -11.567, 10.129], [-6.996, -2.203, 7.956], [-3.498, -1.102, 7.956], [0.0, 0.0, 7.956], [-6.042, -5.508, 7.956], [-2.544, -4.407, 7.956], [0.954, -3.305, 7.956], [-5.088, -8.813, 7.956], [-1.59, -7.712, 7.956], [1.908, -6.61, 7.956], [-4.134, -12.118, 7.956], [-0.636, -11.016, 7.956], [2.862, -9.915, 7.956], [-4.77, -3.305, 7.0], [-1.272, -2.203, 7.0], [-9.222, -1.102, 7.0], [-3.816, -6.61, 7.0], [-0.318, -5.508, 7.0], [-8.268, -4.407, 7.0], [-2.862, -9.915, 7.0], [0.636, -8.813, 7.0], [-7.314, -7.712, 7.0], [-5.724, 0.0, 7.0], [1.59, -12.118, 7.0], [-6.36, -11.016, 7.0]]}, "structure_after_dft": {"cell_A": [[-11.449, 0.0, 0.0], [3.816, -13.22, 0.0], [0.0, 0.0, 34.938]], "symbols": ["Sn", "Se", "Se", "Sn", "Se", "Se", "Sn", "Se", "Se", "Sn", "Se", "Se", "Sn", "Se", "Se", "Sn", "Se", "Se", "Sn", "Se", "Se", "Sn", "Se", "Se", "Sn", "Se", "Se", "Sn", "Se", "Se", "Sn", "Se", "Se", "Sn", "Se", "Se", "S", "S", "S", "S", "S", "S", "S", "S", "S", "S", "S", "S", "Zr", "Zr", "Zr", "Zr", "Zr", "Zr", "Zr", "Zr", "Zr", "Zr", "Zr", "Zr", "Si", "Si", "Si", "Si", "Si", "Si", "Si", "Si", "Si", "Si", "Si", "Si", "Si", "Si", "Si", "Si", "Si", "Si", "Si", "Si", "Si", "Si", "Si", "Si", "Zr", "Zr", "Zr", "Zr", "Zr", "Zr", "Zr", "Zr", "Zr", "Zr", "Zr", "Zr", "S", "S", "S", "S", "S", "S", "S", "S", "S", "S", "S", "S", "S", "S", "S", "S", "S", "S", "S", "S", "S", "S", "S", "S", "Zr", "Zr", "Zr", "Zr", "Zr", "Zr", "Zr", "Zr", "Zr", "Zr", "Zr", "Zr", "Si", "Si", "Si", "Si", "Si", "Si", "Si", "Si", "Si", "Si", "Si", "Si", "Si", "Si", "Si", "Si", "Si", "Si", "Si", "Si", "Si", "Si", "Si", "Si", "Zr", "Zr", "Zr", "Zr", "Zr", "Zr", "Zr", "Zr", "Zr", "Zr", "Zr", "Zr", "S", "S", "S", "S", "S", "S", "S", "S", "S", "S", "S", "S"], "positions_A": [[-10.943, -18.426, 26.207], [-10.947, -16.27, 27.866], [-9.006, -17.291, 24.684], [-12.845, -15.12, 26.307], [-12.871, -12.927, 27.911], [-10.917, -14.006, 24.778], [-14.773, -11.82, 26.309], [-14.803, -9.577, 27.818], [-12.877, -10.743, 24.731], [-7.122, -18.437, 26.227], [-7.093, -16.271, 27.866], [-5.206, -17.313, 24.632], [-9.022, -15.13, 26.356], [-9.014, -12.926, 27.929], [-7.12, -14.047, 24.743], [-10.952, -11.825, 26.37], [-10.951, -9.58, 27.853], [-9.078, -10.79, 24.721], [-12.87, -8.519, 26.243], [-12.864, -6.311, 27.796], [-10.974, -7.443, 24.64], [-3.31, -18.432, 26.161], [-3.308, -16.269, 27.825], [-1.375, -17.266, 24.636], [-5.208, -15.128, 26.292], [-5.219, -12.925, 27.884], [-3.296, -14.002, 24.72], [-7.135, -11.83, 26.312], [-7.136, -9.582, 27.807], [-5.254, -10.76, 24.676], [-9.052, -8.529, 26.212], [-9.022, -6.318, 27.768], [-7.161, -7.439, 24.582], [-5.241, -8.52, 26.174], [-5.245, -6.312, 27.748], [-3.329, -7.403, 24.616], [-7.004, -2.214, 21.36], [-3.506, -1.11, 21.325], [-0.01, 0.015, 21.345], [-6.048, -5.516, 21.361], [-2.561, -4.415, 21.348], [0.935, -3.294, 21.364], [-5.079, -8.816, 21.369], [-1.579, -7.717, 21.359], [1.912, -6.597, 21.36], [-4.126, -12.124, 21.366], [-0.616, -11.022, 21.336], [2.874, -9.898, 21.342], [-4.777, -3.309, 20.402], [-1.276, -2.203, 20.395], [-9.224, -1.1, 20.404], [-3.818, -6.613, 20.409], [-0.32, -5.508, 20.404], [-8.272, -4.406, 20.411], [-2.859, -9.916, 20.404], [0.641, -8.811, 20.399], [-7.311, -7.709, 20.412], [-5.726, -0.002, 20.396], [1.593, -12.116, 20.39], [-6.356, -11.013, 20.405], [-5.25, -1.655, 18.22], [-1.749, -0.551, 18.217], [-5.882, -12.668, 18.224], [-4.296, -4.961, 18.223], [-0.796, -3.857, 18.221], [-8.747, -2.754, 18.225], [-3.339, -8.263, 18.224], [0.16, -7.159, 18.222], [-7.792, -6.058, 18.225], [-2.385, -11.567, 18.221], [1.115, -10.463, 18.218], [-6.835, -9.362, 18.224], [-6.522, -3.858, 18.248], [-3.024, -2.756, 18.245], [0.477, -1.652, 18.247], [-5.565, -7.161, 18.249], [-2.068, -6.06, 18.249], [1.43, -4.957, 18.249], [-4.61, -10.465, 18.249], [-1.112, -9.364, 18.247], [2.388, -8.26, 18.247], [-7.475, -0.552, 18.247], [-0.159, -12.669, 18.243], [3.342, -11.565, 18.245], [-6.996, -2.203, 16.048], [-3.498, -1.102, 16.048], [0.0, 0.0, 16.048], [-6.042, -5.508, 16.048], [-2.544, -4.407, 16.048], [0.954, -3.305, 16.048], [-5.088, -8.813, 16.048], [-1.59, -7.712, 16.048], [1.908, -6.61, 16.048], [-4.134, -12.118, 16.048], [-0.636, -11.016, 16.048], [2.862, -9.915, 16.048], [-4.77, -3.305, 15.177], [-1.272, -2.203, 15.177], [-9.222, -1.102, 15.177], [-3.816, -6.61, 15.177], [-0.318, -5.508, 15.177], [-8.268, -4.407, 15.177], [-2.862, -9.915, 15.177], [0.636, -8.813, 15.177], [-7.314, -7.712, 15.177], [-5.724, 0.0, 15.177], [1.59, -12.118, 15.177], [-6.36, -11.016, 15.177], [-6.996, -2.203, 13.203], [-3.498, -1.102, 13.203], [0.0, 0.0, 13.203], [-6.042, -5.508, 13.203], [-2.544, -4.407, 13.203], [0.954, -3.305, 13.203], [-5.088, -8.813, 13.203], [-1.59, -7.712, 13.203], [1.908, -6.61, 13.203], [-4.134, -12.118, 13.203], [-0.636, -11.016, 13.203], [2.862, -9.915, 13.203], [-4.77, -3.305, 12.334], [-1.272, -2.203, 12.334], [-9.222, -1.102, 12.334], [-3.816, -6.61, 12.334], [-0.318, -5.508, 12.334], [-8.268, -4.407, 12.334], [-2.862, -9.915, 12.334], [0.636, -8.813, 12.334], [-7.314, -7.712, 12.334], [-5.724, 0.0, 12.334], [1.59, -12.118, 12.334], [-6.36, -11.016, 12.334], [-5.247, -1.652, 10.146], [-1.749, -0.551, 10.146], [-5.883, -12.669, 10.146], [-4.293, -4.957, 10.146], [-0.795, -3.856, 10.146], [-8.745, -2.754, 10.146], [-3.339, -8.262, 10.146], [0.159, -7.161, 10.146], [-7.791, -6.059, 10.146], [-2.385, -11.567, 10.146], [1.113, -10.466, 10.146], [-6.837, -9.364, 10.146], [-6.519, -3.856, 10.146], [-3.021, -2.754, 10.146], [0.477, -1.652, 10.146], [-5.565, -7.161, 10.146], [-2.067, -6.059, 10.146], [1.431, -4.957, 10.146], [-4.611, -10.466, 10.146], [-1.113, -9.364, 10.146], [2.385, -8.262, 10.146], [-7.473, -0.551, 10.146], [-0.159, -12.669, 10.146], [3.339, -11.567, 10.146], [-6.996, -2.203, 7.98], [-3.498, -1.102, 7.98], [0.0, 0.0, 7.98], [-6.042, -5.508, 7.98], [-2.544, -4.407, 7.98], [0.954, -3.305, 7.98], [-5.088, -8.813, 7.98], [-1.59, -7.712, 7.98], [1.908, -6.61, 7.98], [-4.134, -12.118, 7.98], [-0.636, -11.016, 7.98], [2.862, -9.915, 7.98], [-4.77, -3.305, 7.011], [-1.272, -2.203, 7.011], [-9.222, -1.102, 7.011], [-3.816, -6.61, 7.011], [-0.318, -5.508, 7.011], [-8.268, -4.407, 7.011], [-2.862, -9.915, 7.011], [0.636, -8.813, 7.011], [-7.314, -7.712, 7.011], [-5.724, 0.0, 7.011], [1.59, -12.118, 7.011], [-6.36, -11.016, 7.011]]}}], "notes_on_the_results": {"notes": ["in the slab's own method the sheet's conduction edge lies at +0.02 eV from the Fermi level, so with 0.1 eV of smearing electrons enter that band and hold the Fermi level there; the electron barrier uses HSE06's edge with its spin–orbit shift, which lies at +0.19 eV from that one"]}, "run_times": ["starting structure from the learned potential PET-MAD (180 atoms): 49 s on 16 vCPUs (AMD EPYC).", "r²SCAN+rVV10 relaxation in our DFT code (180 atoms): 854 s on 60 vCPUs (AMD EPYC).", "r²SCAN+rVV10 single point in our DFT code (180 atoms): 367 s on 60 vCPUs (Intel Xeon).", "r²SCAN+rVV10 single points on the whole and its two parts in our DFT code (180 atoms): 521 s on 60 vCPUs (AMD EPYC)."]}